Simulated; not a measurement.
{"formula": "C7H8N4S", "space_group": "P2_1", "property": "orbital make-up of the electronic states", "method": {"name": "r²SCAN+rVV10, with Löwdin's projections of the states", "program": "our DFT code", "known_error": "In our tests on 61 crystals, our DFT code and VASP agreed within 0.05 eV on a centre and 1 point on a share nine times in ten, but another choice of orbitals often changes a share by 10 to 60% of itself, and typically moves a centre by 0.1 eV, or by 0.3 for an early metal's d and 0.7 for a metal's p."}, "notes": ["Our DFT code projects the states on free atoms' orbitals, made orthogonal by Löwdin's method, and our own script averages over energy, so counts and shares are approximate.", "A shell's centre is the mean energy of the middle 80% of its filled states, over all its element's atoms, and its marks are the means around their 10% and 90% points. Its count includes its share of the bonds, so a formally empty shell has one too.", "Energies are from the valence-band top, and states are counted down to −12 eV. A shell may have gaps between its marks, so its centre is a mean and needn't be a level. Weight in a distant band can pull a mark far out, and the centre too.", "The shares of the highest filled and the lowest empty state are means over any states that are degenerate with them. Those within 0.3 eV can differ, since a flatter band nearby can outweigh that state.", "The rest of the states lies in shells that aren't named, such as most elements' outer s, or in no orbital, as between the atoms.", "The remaining notes are on the crystal's structure and ground state.", "In a crystal of molecules, the gap in r²SCAN+rVV10 was typically 35 to 45% narrower than by G₀W₀ in our tests."], "caution": "Some of these results are doubtful; see the notes after them.", "structure": {"cell": {"a": 4.23, "b": 5.436, "c": 17.138, "beta": 90.97}, "sites": [["C", "2a", 0.036, 0, 0.3537], ["C", "2a", 0.2195, 0.3672, 0.9477], ["C", "2a", 0.2678, 0.3618, 0.7427], ["C", "2a", 0.2757, 0.135, 0.621], ["C", "2a", 0.3597, 0.509, 0.8802], ["C", "2a", 0.3817, 0.1619, 0.6991], ["C", "2a", 0.4112, 0.5369, 0.249], ["H", "2a", 0.027, 0.8161, 0.4565], ["H", "2a", -0.0083, 0.2899, 0.9297], ["H", "2a", 0.207, 0.1249, 0.3804], ["H", "2a", 0.1876, 0.4864, 0.9981], ["H", "2a", 0.2039, 0.6562, 0.8596], ["H", "2a", 0.2706, 0.3733, 0.2581], ["H", "2a", 0.3751, 0.2158, 0.9647], ["H", "2a", 0.413, 0.0922, 0.1039], ["N", "2a", 0.057, 0.533, 0.7186], ["N", "2a", 0.0636, 0.3155, 0.5994], ["N", "2a", 0.4068, 0.3485, 0.8137], ["N", "2a", 0.398, 0.6498, 0.1805], ["S", "2a", 0.3878, 0.9169, 0.5581]], "relaxed_in": "r²SCAN+rVV10", "starting_structure": "a measured one from the Crystallography Open Database"}, "values": {"filled_shells": {"C 2p": {"electrons_per_atom": 2.6, "centre_eV": -5.66, "lower_mark_eV": -9.5, "upper_mark_eV": -2.0}, "H 1s": {"electrons_per_atom": 0.7, "centre_eV": -6.04, "lower_mark_eV": -10.4, "upper_mark_eV": -3.6}, "N 2p": {"electrons_per_atom": 3.2, "centre_eV": -5.1, "lower_mark_eV": -10.0, "upper_mark_eV": -1.4}, "S 3p": {"electrons_per_atom": 4.4, "centre_eV": -1.43, "lower_mark_eV": -4.9, "upper_mark_eV": -0.2}}, "shares_within_0.3_eV_of_the_valence_band_top_percent": {"S 3p": 71, "N 2p": 15, "C 2p": 10, "the rest": 3}, "shares_within_0.3_eV_of_the_conduction_band_bottom_percent": {"C 2p": 52, "N 2p": 29, "S 3p": 14, "H 1s": 1, "the rest": 5}, "shares_of_the_highest_filled_state_percent": {"S 3p": 58, "N 2p": 26, "C 2p": 14, "the rest": 2}, "shares_of_the_lowest_empty_state_percent": {"C 2p": 52, "N 2p": 28, "S 3p": 15, "the rest": 5}}, "ground_state": {"method": "r²SCAN+rVV10", "program": "our DFT code", "energy_above_hull_meV_per_atom": 191, "magnetic_order": "none"}, "notes_on_the_results": {"notes": ["What a shell has below the lowest energy that is counted, as in the 2s bands of N, O and F, is left out, so its count can be short. That limit may run through a band here, so the marks and centres of H 1s may depend on it.", "The remaining notes are on the crystal's structure and ground state.", "Its volume ends 6% smaller than in the measured structure from which it began. The calculation leaves out thermal and zero-point expansion."]}, "run_times": {"this_property": ["Our DFT code, r²SCAN+rVV10 single point with density of states (40 atoms, 90 k-points, 520-point k-mesh for the density of states): 76 s on 16 vCPUs (AMD EPYC)."]}}